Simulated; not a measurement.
{"title": "HCl breaking the Si–N back bond (to *N) of (*N)₂(*NH)SiF, on β-Si₃N₄(0001) with 6.0 F and 6.0 NH per nm²", "sort": "cleavage of a back bond", "process": "chemical etching, by neutral molecules or atoms in a vacuum, with no ions, light or solvent", "equation": "(*N)₂(*NH)SiF + HCl(g) → (*N)(*NH)SiClF + *NH", "notation": "A star marks an atom that is bound to the rest of the solid, a dot a dangling bond, and (g) one molecule or atom in the gas.", "surface": "β-Si₃N₄(0001) with 6.0 F and 6.0 NH per nm².", "molecules": ["HCl, hydrogen chloride"], "series": [{"series": "A molecule breaks one of a surface atom's bonds (the proton's relay: none; the surface: β-Si₃N₄(0001) with 6.0 F and 6.0 NH per nm²; the site: 1; the bond: to *N (a back bond); the atom's end groups: F; the atom's bonds to the solid: 3)", "what_changes": "the etchant", "here": "HCl"}, {"series": "A molecule breaks one of a surface atom's bonds (the etchant: HCl; the proton's relay: none; the surface: β-Si₃N₄(0001) with 6.0 F and 6.0 NH per nm²; the site: 1; the atom's end groups: F; the atom's bonds to the solid: 3; the kind of bond: one to the solid)", "what_changes": "the bond", "here": "to *N (a back bond)"}, {"series": "A molecule breaks one of a surface atom's bonds (the etchant: HCl; the proton's relay: none; the atom's end groups: F; the atom's bonds to the solid: 3; the kind of bond: one to the solid)", "what_changes": "the surface and its site, and where an atom has unlike bonds the one that breaks", "here": "β-Si₃N₄(0001) with 6.0 F and 6.0 NH per nm²; site 1; (*N)₂(*NH)SiF; bond to *N (a back bond)"}, {"series": "A molecule breaks one of a surface atom's bonds (the etchant: HCl; the proton's relay: none; the surface: β-Si₃N₄(0001) with 6.0 F and 6.0 NH per nm²; the site: 1; the atom's end groups at first: F; the kind of bond: one to the solid; the earlier steps' gas: HF)", "what_changes": "the number of earlier steps on that atom, and where an atom has unlike bonds the one that breaks", "here": "0, (*N)₂(*NH)SiF, bond to *N (a back bond)"}], "method": {"slab": "The slab was cut from the bulk crystal, with five atomic planes. Its lowest layers are held at the bulk's places, and their cut bonds are capped with H. Its top was annealed with the learned potential PET-MAD-S 1.6, and r²SCAN+rVV10 then chose among several forms. For this record DFT relaxed all but the 60 held atoms of the slab's 141 (Si₄₅N₆₀H₂₇F₉), in a periodic cell of 13.16 by 13.16 Å at 120° (1.50 nm²) that is 25 Å high. The cell's sides and the held atoms' places were set beforehand, with our DFT code, another plane-wave PAW code.", "dft": "Plane-wave PAW DFT in VASP 6.6.1, with a cutoff of 500 eV, the Γ point alone, Gaussian smearing of 0.01 eV and a dipole correction. Each gas is one molecule in a box, at the same cutoff. The PAW datasets are VASP's Cl_h, F_GW_new, H_GW, N_GW_new and Si, whose projectors are applied in real space on slabs. Structures were converged on r²SCAN+rVV10's own forces, to 0.03 eV/Å unless a doubt says otherwise, by our optimiser, in which a learned potential only chooses the next point. A few later relaxations took BFGS steps instead. Each energy is then a single point from a fresh start, with its total moment held at a whole number. Where a closed shell on a slab had orbitals that polarise easily, or a narrow gap, a start with opposed moments was tried too, and a triplet if that won, if the gap was narrow or, in r²SCAN+rVV10, if one atom had filled and empty levels close together. A molecule with a small gap was tried at other total moments. Other methods began from r²SCAN+rVV10's moments, and on a slab kept an open shell's total. The lowest state is given, and that search can miss a lower one. The values in HSE06-D3(BJ), rev-vdW-DF2 and RPBE are such single points on r²SCAN+rVV10's structures, and not those methods' own minima or saddles. RPBE has no dispersion term, so can put a state that dispersion binds, as it does a large adsorbed molecule, far too high. Short launches in RPBE start each run, seed its spins, and print the charges of r²SCAN+rVV10's orbitals, which they then hold still. Their energies and forces, of which VASP can warn, aren't used. HSE06's exact exchange is on VASP's coarser grid (PRECFOCK = Fast), which by an estimate puts about 1% of such cases off by 0.02 to 0.05 eV, or over 10% of a small value.", "search": "Paths were searched with the potential PET-MAD (PET-MAD-S 1.6, learned from r²SCAN without spin), with D3(BJ) added. From 2 choices of reacting atoms it relaxed 96 poses with the bonds half made, tried to climb from 3 of them to saddles, and drove the bonds from 10 other starts, and found 9 paths, repeats included. 3 of the lowest paths were then tried in DFT. The record gives one that runs downhill from the gas if there is one, and otherwise the lowest, preferring those without side reactions. Each saddle has a negative curvature in DFT, and was followed down on both sides. A lower path, or another reaction altogether, may exist. Any barrier between the gas and the path's start wasn't searched for in DFT. Beside those counts, a second search from 22 new starts, with another learned potential, offered DFT one further path. The lowest product was also sought by a second search, from new starts.", "clusters": "A value “on a cluster” is the slab's in HSE06-D3(BJ), plus the named method's less HSE06-D3(BJ)'s on H11ClFN3Si3, which is cut from each structure around the reacting atoms, with H on its 9 cut bonds. A gas is its own cluster. Those runs are PySCF's, all-electron and scalar-relativistic (X2C), with density fitting and no counterpoise correction. The functionals are in x2c-TZVPPall with added diffuse functions, and the VV10 and rVV10 terms are evaluated on densities that were converged without them. CCSD(T) is on restricted Hartree–Fock orbitals in x2c-TZVPPall, with a frozen core, and without the empty natural orbitals that MP2 and HSE06 hardly fill. MP2 adds those orbitals and the step to x2c-QZVPPall with diffuse functions, without extrapolating. Whatever the cluster leaves out, such as most of a molecule's binding by dispersion, stays the hybrid's. As a test of the cut, the change from r²SCAN+rVV10 to HSE06-D3(BJ) in the reaction energy differs by 0.00 eV between cluster and slab, or 0% of that value. In six steps of deposition, ωB97M-V's values on a cluster lay a mean 0.07 eV (6%) from its values on the whole slab in our DFT code, mostly binding more, and 0.19 eV (25%) for one adsorption.", "zero_point_terms": "They are harmonic, from the vibrations of 10 atoms at and around the reacting bonds, with all the others held. DFT's are from central differences of 0.03 Å, which soften the turning of an X–H, so that a free H₂'s or HF's reads up to about 200i cm⁻¹. "}, "known_errors": ["Where 17 saddles from the same search were set against experiments, mostly for small molecules on silicon and metals, r²SCAN+rVV10's energy from the gas was off by 0.38 eV on average (70% of their mean size), and too low in 16. Against seven measured activation energies of eliminations from silanes, halodisilanes and germanes in the gas, r²SCAN+rVV10 with zero-point terms was off by 0.18 eV on average (8%), and missed our mark on the changes between like reactions (0.28 eV off, or about 100% of their mean size). On those molecules ωB97M-V (7%) and CCSD(T) (5%) met our marks. The highest step of one atom's removal didn't predict the measured activation energies of eight whole etches of Si and SiO₂, and missed our mark. Three of those, all by halogens or their atoms, had a stage for which no path to a stable product was found, and the other five were off by 0.8 eV on average (about 80%). These checks, and any counts of repeated searches, are from calculations in our DFT code, another code. The quickest 26 of 28 steps that were searched afresh in both codes had the same sort of outcome, though in one a search found only a part of the path. Their r²SCAN+rVV10 barriers and other energies differed by a mean 0.018 eV (under 2%), and by at most 0.05 eV but for two reaction energies (0.13 and 0.28 eV), whose searches probably found different products. The other 2 weren't compared.", "In a random 44 steps with a whole barrier, a harder search from another seed moved that by a mean 0.04 eV (3%), and lowered no highest saddle by over 0.05 eV, but in two it found only a barrier 0.3 or 0.5 eV (5 or 48%) higher. Of eight with a partial or stray path, it lowered one by 1.05 eV (75% of those barriers' mean). Of 11 with no barrier, it gave a saddle in one. ", "Energies are electronic ones, extrapolated to no smearing, with no zero-point, thermal or entropy terms and no spin–orbit coupling. They hold for this slab and coverage, and the slab's size wasn't varied for this case."], "doubts": ["Some of these results are doubtful; see the notes after them."], "reacting_bonds": {"mechanism_searched": "The reacting Si atom gains Cl, and the N atom from which it parts gains H.", "site_and_mechanism": "directly", "bonds_to_form": ["Si85–Cl142", "N94–H143"], "bonds_to_break": ["Cl142–H143", "Si85–N94"]}, "outcome": "One saddle was found on the path.", "values": [{"quantity": "barrier, for a later part of the step", "definition": "The energy of the saddle less that of the adsorbed complex. The path itself starts 1.22 eV above the latter, and no barrier between those two was calculated.", "eV": {"r²SCAN+rVV10": 1.68, "CCSD(T) on a cluster": 1.85, "HSE06-D3(BJ)": 1.74, "rev-vdW-DF2": 1.66, "RPBE": 2.06, "ωB97M-V on a cluster": 1.72}, "agreement": "The slab's 3 methods with dispersion span 0.08 eV, or 5% of r²SCAN+rVV10's value.", "zero_point_term_to_add_eV": {"r²SCAN+rVV10": 0.1}}, {"quantity": "saddle's energy from the gas, for a later part of the step", "definition": "The energy of the saddle less that of the reactants apart. It's negative where the saddle lies below the gas's level.", "eV": {"r²SCAN+rVV10": 1.41, "CCSD(T) on a cluster": 1.6, "HSE06-D3(BJ)": 1.46, "rev-vdW-DF2": 1.43, "RPBE": 2.15, "ωB97M-V on a cluster": 1.46}, "agreement": "The slab's 3 methods with dispersion agree on the sign, and span 0.05 eV, or 4% of r²SCAN+rVV10's value. RPBE, without dispersion, has the same sign as r²SCAN+rVV10.", "zero_point_term_to_add_eV": {"r²SCAN+rVV10": 0.14}}, {"quantity": "reverse barrier, for a part of the step", "definition": "The energy of the saddle less that of the path's end.", "eV": {"r²SCAN+rVV10": 0.06, "CCSD(T) on a cluster": 0.1, "HSE06-D3(BJ)": 0.07, "rev-vdW-DF2": 0.02, "RPBE": 0.02, "ωB97M-V on a cluster": 0.07}, "agreement": "The slab's 3 methods with dispersion span 0.05 eV.", "zero_point_term_to_add_eV": {"r²SCAN+rVV10": -0.01}}, {"quantity": "largest rise, for a part of the step", "definition": "Each method's own largest rise from one state to a later one, between the reactants and the products, among the states that it calculated. In r²SCAN+rVV10 it's from the adsorbed complex to the saddle.", "eV": {"r²SCAN+rVV10": 1.68, "CCSD(T) on a cluster": 1.85, "HSE06-D3(BJ)": 1.74, "rev-vdW-DF2": 1.66, "RPBE": 2.15, "ωB97M-V on a cluster": 1.72}, "agreement": "The slab's 3 methods with dispersion span 0.08 eV, or 5% of r²SCAN+rVV10's value.", "zero_point_term_to_add_eV": {"r²SCAN+rVV10": 0.1}}, {"quantity": "adsorption energy", "definition": "The energy of the adsorbed complex less that of the reactants apart. It's negative where the gas binds, before it reacts. Only places near the reacting sites were searched.", "eV": {"r²SCAN+rVV10": -0.27, "CCSD(T) on a cluster": -0.25, "HSE06-D3(BJ)": -0.28, "rev-vdW-DF2": -0.23, "RPBE": 0.09, "ωB97M-V on a cluster": -0.25}, "agreement": "The slab's 3 methods with dispersion agree on the sign, and span 0.05 eV, or 19% of r²SCAN+rVV10's value. RPBE, without dispersion, has the opposite sign to r²SCAN+rVV10.", "zero_point_term_to_add_eV": {"r²SCAN+rVV10": 0.04}}, {"quantity": "reaction energy", "definition": "The energy of the path's end less that of the reactants apart. It's negative where the step releases energy. The product is the minimum in which this path ends, and may not be the lowest.", "eV": {"r²SCAN+rVV10": 1.35, "CCSD(T) on a cluster": 1.5, "HSE06-D3(BJ)": 1.39, "rev-vdW-DF2": 1.41, "RPBE": 2.13, "ωB97M-V on a cluster": 1.39}, "agreement": "The slab's 3 methods with dispersion agree on the sign, and span 0.06 eV, or 4% of r²SCAN+rVV10's value. RPBE, without dispersion, has the same sign as r²SCAN+rVV10.", "zero_point_term_to_add_eV": {"r²SCAN+rVV10": 0.15}}, {"quantity": "reaction energy to the lowest product found", "definition": "The same equation's energy, to the lowest product found, which was built from another form of it by exchanging the places of unlike groups on one or two atoms, and relaxed by DFT. No path to that product was calculated. This case's series take this value. Its route or site: directly. In it N79 is bonded to H143, Si43 and Si67; Si85 is bonded to F133, N99, N94 and Cl142; Cl142 is bonded to Si85; H143 is bonded to N79.", "eV": {"r²SCAN+rVV10": 0.26, "HSE06-D3(BJ)": 0.34, "rev-vdW-DF2": 0.33, "RPBE": 0.68}, "agreement": "The slab's 3 methods with dispersion agree on the sign, and span 0.08 eV, or 31% of r²SCAN+rVV10's value. RPBE, without dispersion, has the same sign as r²SCAN+rVV10."}], "notes": ["No rate is given, since the barrier or the vibrations that were calculated don't support one."], "states": {"about": "All of these are r²SCAN+rVV10's, unless a key names another method. An atom's number is its place in the cell, and a bonded neighbour is any atom within about 1.3 times the sum of the covalent radii, which at a saddle can be a mere contact. Energies count from the surface before the step, with any arriving gas far away. An imaginary wavenumber is from DFT's curvature along a direction that the optimiser's model gave, so its size is roughly a lower limit. Stiff vibrations are the harmonic ones above 1300 cm⁻¹, of the atoms around the reacting bonds alone. A slab's gap and edges are those of the whole thin slab at its k-points, surface states and underside included, so they aren't the material's own. Where a molecule has no bound empty level, its LUMO is a state of its box. The dipole is the whole cell's, and is positive where its positive end is on top. Bader's charges are from VASP's smooth valence density, in basins that critic2 found, and in tests lay up to 0.23 e from those of our DFT code (about 6% of Si's, and 10% of H's). ", "in_order": [{"state": "the surface before the step", "is": "a minimum", "lengths_Å": {"Si85–N94": 1.71}, "stiff_vibrations_per_cm": [3535], "bonded_neighbours_Å": {"Si85": "F133 1.60, N99 1.69, N94 1.71, N79 1.72", "N94": "Si88 1.71, Si91 1.71, Si85 1.71"}, "bader_charges_e": {"Si85": 3.15, "N94": -2.32}, "gap_eV": {"r²SCAN+rVV10": 4.59, "HSE06-D3(BJ)": 4.98}, "band_edges_from_the_vacuum_eV": {"r²SCAN+rVV10": {"highest_filled": -6.26, "lowest_empty": -1.67}, "HSE06-D3(BJ)": {"highest_filled": -6.93, "lowest_empty": -1.95}}, "dipole_e_Å": -0.95}, {"state": "the arriving gas", "is": "a molecule of HCl", "lengths_Å": {"Cl142–H143": 1.28}, "stiff_vibrations_per_cm": [2979], "bonded_neighbours_Å": {"Cl142": "H143 1.28", "H143": "Cl142 1.28"}, "bader_charges_e": {"Cl142": -0.3, "H143": 0.3}, "homo_lumo_gap_eV": {"r²SCAN+rVV10": 7.79, "HSE06-D3(BJ)": 8.3}}, {"state": "the adsorbed complex", "is": "a minimum off the path, the lowest that was found with the gas whole, which may lie at another site", "energy_eV": -0.27, "lengths_Å": {"Cl142–H143": 1.29, "H143–F136": 1.89, "Cl142–F136": 3.08}, "stiff_vibrations_per_cm": [2872, 3535], "bonded_neighbours_Å": {"F136": "Si88 1.60", "Cl142": "H143 1.29", "H143": "Cl142 1.29"}, "bader_charges_e": {"F136": -0.86, "Cl142": -0.34, "H143": 0.36, "sum over the atoms from the gas": 0.02}, "gap_eV": {"r²SCAN+rVV10": 4.59, "HSE06-D3(BJ)": 5.01}, "dipole_e_Å": -1.01}, {"state": "the path's start", "is": "a minimum", "energy_eV": 0.95, "lengths_Å": {"Si85–Cl142": 2.37, "N94–H143": 1.05, "Cl142–H143": 2.24, "Si85–N94": 1.88}}, {"state": "the saddle", "is": "a saddle", "energy_eV": 1.41, "lengths_Å": {"Si85–Cl142": 2.13, "N94–H143": 1.02, "Cl142–H143": 3.83, "Si85–N94": 2.48}, "angles_deg": {"H143–Cl142–Si85": 39, "N94–Si85–Cl142": 132, "Cl142–H143–N94": 105, "Si85–N94–H143": 83}, "stiff_vibrations_per_cm": [3426, 3498], "bonded_neighbours_Å": {"Si85": "F133 1.63, N99 1.71, N79 1.74, Cl142 2.13", "N94": "H143 1.02, Si91 1.74, Si88 1.75", "Cl142": "Si85 2.13", "H143": "N94 1.02"}, "bader_charges_e": {"Si85": 3.06, "N94": -1.97, "Cl142": -0.75, "H143": 0.46, "sum over the atoms from the gas": -0.29}, "gap_eV": {"r²SCAN+rVV10": 4.58, "HSE06-D3(BJ)": 5.01}, "dipole_e_Å": -1.01}, {"state": "the path's end", "is": "a minimum", "energy_eV": 1.35, "lengths_Å": {"Si85–Cl142": 2.1, "N94–H143": 1.01, "Cl142–H143": 3.8, "Si85–N94": 2.97}, "stiff_vibrations_per_cm": [3498, 3562], "bonded_neighbours_Å": {"Si85": "F133 1.61, N99 1.70, N79 1.74, Cl142 2.10", "N94": "H143 1.01, Si91 1.69, Si88 1.70", "Cl142": "Si85 2.10", "H143": "N94 1.01"}, "bader_charges_e": {"Si85": 3.06, "N94": -2.01, "Cl142": -0.74, "H143": 0.48, "sum over the atoms from the gas": -0.26}, "gap_eV": {"r²SCAN+rVV10": 4.62, "HSE06-D3(BJ)": 5.02}, "dipole_e_Å": -1.02}]}, "structures": {"about": "Positions in Å of the reacting groups and the atoms that hold them, with the vacuum along +z. The minima and saddles are r²SCAN+rVV10's. The slab is periodic in its plane, so two bonded atoms may be printed a cell apart.", "the path's start": "N79 1.96 1.42 11.60; Si85 1.50 2.08 13.23; Si88 3.99 4.04 12.97; Si91 1.12 5.20 12.97; N94 2.23 3.80 13.32; N99 -0.16 2.33 12.92; F133 2.67 1.19 13.95; Cl142 0.92 2.38 15.51; H143 2.19 3.82 14.37", "the saddle": "N79 1.85 1.26 11.60; Si85 1.26 1.62 13.20; Si88 3.94 4.04 12.99; Si91 1.13 5.20 12.99; N94 2.23 3.90 13.32; N99 -0.15 2.54 12.92; F133 2.60 1.56 14.13; Cl142 0.35 0.39 14.68; H143 2.17 3.74 14.33", "the path's end": "N79 1.80 1.19 11.58; Si85 1.13 1.34 13.19; Si88 3.98 4.07 13.02; Si91 1.15 5.25 13.02; N94 2.31 4.07 13.37; N99 -0.13 2.46 12.93; F133 2.42 1.59 14.12; Cl142 0.25 0.23 14.73; H143 2.09 3.51 14.19"}, "notes_on_the_results": {"doubts": ["The crystal's own narrow channels run straight through the slab, to its held back. Its lowest empty level lies at its back.", "The path's start lies 1.22 eV above the adsorbed complex. No path up to it was converged, so a higher saddle may lie there.", "At the path's start Cl142–H143 parted already. No saddle was located for that, and one may lie higher."]}, "run_times": ["search for the lowest product with the learned potential PET-MAD and D3(BJ) (143 atoms): 515 s on 16 vCPUs (AMD EPYC).", "search for the step's paths with the learned potential PET-MAD and D3(BJ) (143 atoms): 4,566 s on 16 vCPUs (AMD EPYC).", "starts for a second search with the learned potential PET-MAD and D3(BJ) (143 atoms): 439 s on 8 vCPUs (AMD EPYC).", "searches for saddles and their ends with a learned potential, and not DFT (143 atoms): 55 s on one shared H100.", "single points on a second search's paths with the learned potential PET-MAD and D3(BJ) (143 atoms): 49 s on 4 vCPUs (Intel Xeon).", "first guesses at the step's saddles with the learned potential PET-MAD and D3(BJ) (143 atoms): 415 s on 16 vCPUs (AMD EPYC).", "relaxations with a learned potential, and not DFT (143 atoms): 66 s on one shared H100.", "checks of the proposed structures with the learned potential PET-MAD and D3(BJ) (143 atoms): 23 s on 8 vCPUs (Intel Xeon).", "single points of a molecule or a capped cluster in HSE06-D3(BJ), ωB97M-V, r²SCAN+rVV10, in a triple-zeta basis, in PySCF, 5 runs (2 to 19 atoms): 6 to 170 s each on 8 vCPUs (AMD EPYC, Intel Xeon).", "CCSD(T) of a molecule or a capped cluster in a triple-zeta basis, with MP2 in a quadruple-zeta one, in PySCF, 4 runs (17 to 19 atoms): 284 to 691 s each on 16 vCPUs (AMD EPYC, Intel Xeon).", "CCSD(T) of a molecule or a capped cluster in a triple-zeta basis, with MP2 in a quadruple-zeta one, in PySCF (2 atoms): 8 s on 8 vCPUs (AMD EPYC)."]}